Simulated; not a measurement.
{"formula": "Mg3Pd2Ga9", "space_group": "Immm", "property": "optical response and colour of a metal", "method": {"name": "r²SCAN", "program": "dft", "known_error": "In our tests on 21 metals, its reflectance near 633 nm missed the measured one by 4 percentage points in the median, but by 19 to 28 in copper, TiN and AuAl₂, and in an earlier test by 38 in VN."}, "notes": ["The spectrum is that of independent particles, without local fields or spin–orbit coupling. The free electrons' damping isn't calculated, but taken as 0.1 eV. The transitions between bands are smeared by 0.1 eV, and their lifetimes, which would smooth peaks and dips, are left out.", "A reflectance is a flat surface's at normal incidence, and the colour is that of its mirror reflection in daylight. They and ε are means over polarisations. The film is free-standing and has that mean ε, and the sunlight is AM1.5G. The sphere is far smaller than the wavelength, and a value for a range is a mean over photon energy.", "The lowest plasmon is taken as the first energy at which ε₁ rises through zero with an ε₂ under 2, or under 5 if that zero is sharp. The strongest peak of energy loss can lie far higher. Over 8 eV ε₁ often grazes zero, so the plasmon can be many eV wide, and another zero could have counted. Its energy hasn't been tested against measurement."], "structure": {"cell": {"a": 4.116, "b": 9.779, "c": 11.855}, "sites": [["Mg", "2a", 0, 0, 0], ["Mg", "4i", 0, 0, 0.3015], ["Pd", "4h", 0, 0.1677, 0.5], ["Ga", "2d", 0.5, 0, 0.5], ["Ga", "8l", 0, 0.2858, 0.1408], ["Ga", "8l", 0, 0.3715, 0.3516]], "relaxed_in": "r²SCAN", "starting_structure": "a calculated one from the Alexandria database"}, "values": {"unscreened_plasma_energy_of_free_electrons_eV": 5.09, "least_unscreened_plasma_energy_over_polarisations_eV": 4.6, "polarisation_of_plasmon_and_onset": "along a", "lowest_plasmon_eV": 14.39, "interband_onset_eV": null, "reflectance_percent": {"450 nm": 68, "550 nm": 66, "633 nm": 68, "650 nm": 69}, "permittivity_at_633_nm": {"ε1": -12, "ε2": 35}, "interband_ε2": {"0.5 eV": 52, "0.75 eV": 49, "1 eV": 39, "1.25 eV": 41, "1.5 eV": 51, "2 eV": 34, "3 eV": 18, "5 eV": 6.0}, "plasmonic_quality_−ε1/ε2_at_633_nm": 0.34, "colour_CIELAB": {"L*": 85, "a*": 1, "b*": -1, "C*": 2}, "sunlight_absorbed_by_an_opaque_piece_percent": 32, "daylight_through_a_10_nm_film_percent": 12, "width_of_hyperbolic_range_eV": 0.0, "absorption_of_a_small_sphere_in_water_um2_per_um3": {"400 to 700 nm": 9.3, "700 to 1350 nm": 3.1}, "mean_interband_ε2_from_800_to_2500_nm": 45}, "ground_state": {"method": "r²SCAN", "program": "dft", "energy_above_hull_meV_per_atom": 18, "magnetic_order": "none"}, "notes_on_the_results": {"notes": ["The free electrons' plasma energy is 5.09 eV (5.7 along a, 4.6 along b and 4.9 along c). The plasmon is given for light polarised along a, where the crystal conducts best. That polarisation's ε₁ first rises through zero at 1.20 eV, but with an ε₂ of 30 that is too damped to count as a plasmon. The lowest zero that is sharp, or has little loss, is the plasmon at 14.39 eV.", "Up to 8 eV, the mean ε₂ of the transitions between bands has a local peak of 51 at 1.5 eV. For light polarised along a, the ε₂ of the transitions between bands is already over 1 at 0.3 eV, the lowest energy that is looked at, so no onset is given. A clear window, in which it stays under 1 just above the plasmon, is looked for only where the plasmon lies under 5 eV.", "At 633 nm, depending on the polarisation, it reflects 67% along a, 72% along b and 66% along c, a contrast of 6 points.", "The absorption of a small sphere of it in water has no strong, clear peak between 0.5 and 5 eV, but rises to 76 μm² per μm³ by 5 eV. The sphere's plasmon needs ε₁ near −3.5 and a small ε₂.", "From 0.79 eV to 1.20 eV, ε₁ is negative for one polarisation and positive for another, and that is the widest of several such stretches. But to count as hyperbolic it has to be larger in size than ε₂ in both, and no such range is 0.05 eV wide. Within that stretch it comes nearest at 1.01 eV, where ε is −13 + 33i along a, 16 + 42i along b and −2.3 + 49i along c."]}, "run_times": {"this_property": ["r²SCAN single point with independent-particle optics (14 atoms, 288 k-points, 144-point k-mesh for the optics, 174 bands, k·p interpolation between the k-points): 2.3 min on 4 vCPUs (AMD EPYC)."]}}